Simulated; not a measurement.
{"formula": "Ag2MgO4", "space_group": "I4_1/a", "property": "Bader charges", "method": {"name": "r²SCAN, with Bader's analysis of the density", "program": "our DFT code", "known_error": "In our tests on over 100 crystals, our DFT code's and VASP's mean charges of an element differed by 0.01 e in the median, and by about 0.3 e at most, in perchlorates, where our DFT code's match a calculation with all the electrons."}, "notes": ["A Bader charge is not an oxidation state: in a salt it's usually smaller, and in an alloy it also counts how the atoms share the space.", "Our own script averages the atoms' charges, and gives any maximum of the density on a bond between two like atoms of a non-metal or metalloid to those atoms.", "The remaining notes are on the crystal's structure and ground state.", "In our tests on oxides and fluorides of Cu or Ag that is beyond divalent, the gap in r²SCAN was typically 45 to 65% narrower than HSE06's, which may itself be too wide."], "structure": {"origin_choice": 2, "cell": {"a": 5.626, "c": 10.077}, "sites": [["Ag", "8c", 0, 0, 0], ["Mg", "4b", 0, 0.25, 0.625], ["O", "16f", 0.1757, 0.0654, 0.8303]], "relaxed_in": "r²SCAN", "starting_structure": "a calculated one from the Alexandria database"}, "values": {"mean_charges_e": {"Ag": 1.12, "Mg": 1.78, "O": -1.01}, "mean_basin_volumes_Å3": {"Ag": 12.9, "Mg": 5.2, "O": 12.2}}, "ground_state": {"method": "r²SCAN", "program": "our DFT code", "energy_above_hull_meV_per_atom": 88, "magnetic_order": "none"}, "run_times": {"this_property": ["Our DFT code, r²SCAN single point with Bader charges (14 atoms, 245 k-points): 13 s on 4 vCPUs (AMD EPYC)."]}}